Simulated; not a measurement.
{"formula": "C3H8N4O2", "space_group": "P2_1/c", "property": "relaxed structure and formation energy", "method": {"name": "r²SCAN+rVV10", "program": "dft", "known_error": "On molecular and organic crystals with hydrogen in our tests, none with a Hubbard U, it put 14 formation energies 0.1 eV per atom below their measured enthalpies, and made volumes 5% too small, on average. Its competing phases and elements may have used any of our builds. Put on one zero, their energies agreed within 0.13 meV per atom in nine of ten, but about one magnetic run in fifty ended in another state."}, "notes": ["The hull is built from a list of measured and predicted phases of these elements, in the same method. Most of those were relaxed by a learned potential and then loosely by DFT, which in a few left the potential's cell as it was.", "The formation energy leaves out zero-point energy, which matters with so much hydrogen, and in our tests those of compounds rich in N–H bonds lay 0.06 to 0.19 eV per atom below their measured enthalpies.", "The cohesive energy is relative to free atoms, and not to free molecules.", "An organic compound can lie far above the hull and still keep, since its bonds change only over high barriers.", "The groups are judged by their atoms' distances, and leave out bonds to metals.", "A label such as C1 counts that element's sites, in the structure's order.", "The formation energy is relative to graphite, H₂ molecules, O₂ molecules and N₂ molecules.", "Our list of phases has no other structure of this formula, so none was compared.", "In a crystal of molecules, the gap in r²SCAN+rVV10 was typically 35 to 45% narrower than by G₀W₀ in our tests."], "caution": "Some of these results are doubtful; see the notes after them.", "structure": {"cell": {"a": 4.004, "b": 15.74, "c": 9.497, "beta": 108.57}, "sites": [["C", "4e", 0.1683, 0.0988, 0.399], ["C", "4e", 0.2491, 0.0716, 0.2596], ["C", "4e", 0.2129, 0.6241, 0.4625], ["H", "4e", 0.1006, 0.2224, 0.1526], ["H", "4e", 0.0327, 0.1599, 0.3826], ["H", "4e", 0.0037, 0.0518, 0.4295], ["H", "4e", 0.1904, 0.5046, 0.3886], ["H", "4e", 0.2233, 0.7462, 0.5163], ["H", "4e", 0.3836, 0.0104, 0.2767], ["H", "4e", 0.4248, 0.1173, 0.2329], ["H", "4e", 0.4125, 0.1057, 0.4917], ["O", "4e", 0.0593, 0.121, 0.7243], ["O", "4e", 0.426, 0.225, 0.8067], ["N", "4e", 0.0618, 0.5617, 0.3697], ["N", "4e", 0.088, 0.7027, 0.4421], ["N", "4e", 0.327, 0.1499, 0.8178], ["N", "4e", 0.4973, 0.0972, 0.9251]], "relaxed_in": "r²SCAN+rVV10", "before_relaxation": {"source": "a measured one from the Crystallography Open Database", "space_group": "P2_1/c", "cell": {"a": 4.317, "b": 16.087, "c": 9.499, "beta": 110.75}, "sites": [["C", "4e", 0.1718, 0.0962, 0.3974], ["C", "4e", 0.2208, 0.0741, 0.253], ["C", "4e", 0.2447, 0.6247, 0.4667], ["H", "4e", 0.032, 0.215, 0.133], ["H", "4e", 0.0504, 0.1468, 0.3844], ["H", "4e", 0.0519, 0.053, 0.4239], ["H", "4e", 0.1692, 0.5184, 0.3882], ["H", "4e", 0.247, 0.7338, 0.518], ["H", "4e", 0.3431, 0.0229, 0.2671], ["H", "4e", 0.352, 0.1168, 0.23], ["H", "4e", 0.3813, 0.1029, 0.4753], ["O", "4e", 0.0374, 0.1204, 0.725], ["O", "4e", 0.3829, 0.2218, 0.8024], ["N", "4e", 0.0872, 0.5648, 0.3741], ["N", "4e", 0.1328, 0.7016, 0.4482], ["N", "4e", 0.2963, 0.1485, 0.8155], ["N", "4e", 0.4733, 0.0968, 0.9227]]}}, "values": {"formation_energy_eV_per_atom": -0.216, "energy_above_hull_meV_per_atom": 324, "cohesive_energy_eV_per_atom": 4.14, "band_gap_eV": 3.46, "gap_is_direct": false, "least_direct_gap_eV": 3.47, "density_g_per_cm3": 1.55, "volume_Å3_per_atom": 8.34, "magnetic_order": "none", "covalent_groups_of_non_metals_per_formula_unit": {"C3H8N4O2": 1}, "dimensions_of_bonding": 0, "is_polar": false, "nearest_neighbours_Å": {"H–N": 1.01, "C–H": 1.09, "O–N": 1.24, "C–N": 1.32, "N–N": 1.32}, "neighbours": {"C1": "3 H at 1.09 Å and 1 C at 1.52 Å", "C2": "2 H at 1.09 Å (107° apart), 1 N at 1.45 Å and 1 C at 1.52 Å (N–C–C 114°)", "C3": "3 N (1 at 1.32, 1 at 1.33 and 1 at 1.37 Å)", "H1 and H5": "1 N at 1.01 to 1.02 Å, facing 1 O at 1.82 to 1.84 Å (N–H···O 127 to 170°)", "H2, H3, H6, H7 and H8": "1 C at 1.09 Å", "H4": "1 N at 1.02 Å, facing 1 N at 1.98 Å (N–H···N 172°)", "O1 and O2": "1 N at 1.24 to 1.26 Å", "N1": "1 H at 1.02 Å and 2 C at 1.33 and 1.45 Å (C–N–C 125°)", "N2": "2 H at 1.01 and 1.02 Å (119° apart) and 1 C at 1.32 Å", "N3": "2 O at 1.24 and 1.26 Å and 1 N at 1.32 Å", "N4": "1 N at 1.32 Å and 1 C at 1.37 Å (N–N–C 120°)"}, "lowest_mixture_of_other_formulas": [{"formula": "NH4CH2O2N", "space_group": "Ibam", "share_of_atoms": 0.647, "formation_energy_eV_per_atom": -0.731, "structure_is_from": "the Materials Project"}, {"formula": "C3H6N6", "space_group": "P2_1/c", "share_of_atoms": 0.294, "formation_energy_eV_per_atom": -0.23}, {"formula": "C", "share_of_atoms": 0.059}], "energy_above_that_mixture_meV_per_atom": 324}, "measured": ["Measured at an unlisted temperature: a = 4.317 Å, b = 16.087 Å, c = 9.499 Å and β = 110.75° (Vasiliev et al., Acta Crystallographica E, 2003; COD 2201786). The relaxed volume is 8.0% smaller. In the measured cell, the relaxed fractional coordinates put every atom but H within 0.19 Å of its measured place, and every H within 0.32 Å. A measured place of H is often rough, above all where it was found with X-rays, which hardly see H and put it too near the atom that it is bonded to.", "Measured: volume 9.07 Å³/atom (293 K, diffraction)."], "notes_on_the_results": {"notes": ["DFT reaches this structure both by itself and after a learned potential has taken the relaxation's first steps. No distortion of lower symmetry was looked for, except any that an order of spins or orbitals brings, so the crystal may be unstable against one.", "Its volume ends 8% smaller and its cell's a ends 7% shorter than in the measured structure from which it began. The calculation leaves out thermal and zero-point expansion.", "The strongest bonds, judged by their lengths, form separate C₃H₈O₂N₄ groups, and the shortest contact between those is H–O at 1.82 Å. Between atoms other than H it is O–N at 2.83 Å.", "No moments survive from a start with parallel spins.", "The band gap is indirect, from a point near k = (0.49, 0.08, −0.55) to a point near k = (0.46, 0, −0.67). At their nearest, the two edges' k-points lie 0.12 Å⁻¹ apart. The least direct gap lies at a point near k = (0.48, 0, −0.61). Here k is in the reciprocal axes of the conventional cell."]}, "run_times": {"relaxation_and_ground_state": ["The learned potential PET-MAD, first guess at the structure, which DFT may not use (68 atoms): 38 s on 4 vCPUs (AMD EPYC).", "r²SCAN+rVV10 single point, 2 runs (68 atoms, 16 k-points, spin-polarised): 22 to 29 s each on 16 vCPUs (Intel Xeon).", "r²SCAN+rVV10 relaxation, 5 runs (68 atoms): from 14 s (72 k-points, 2 steps) to 42 s (10 k-points, 12 steps) on 16 vCPUs, summing to 2.0 min.", "r²SCAN+rVV10 single point with band energies, 3 runs (68 atoms, 16 k-points): from 15 s (bands at 57 k-points) to 35 s (bands at 30 k-points) on 16 vCPUs, summing to 74 s.", "Together these used 68 vCPU-minutes."]}}